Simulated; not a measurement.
{"formula": "Sr2GdCu2GaO7", "space_group": "Ima2", "property": "magnetic ground state among collinear orders", "method": {"name": "r²SCAN", "program": "dft", "known_error": "On compounds whose moments are Gd's in our tests, it told rightly whether a magnet has a net moment or is an antiferromagnet in 74 of 88, and gave a net moment to 14 of the 68 antiferromagnets. Its competing phases and elements may have used one too. Put on one zero, their energies agreed within 0.13 meV per atom in nine of ten, but about one magnetic run in fifty ended in another state."}, "notes": ["The moments are spins alone, and a site's is that within a sphere whose radius is about 0.4 of its atom's shortest bond."], "caution": "Some of these results are doubtful; see the notes after them.", "values": {"magnetic_order": "antiferromagnetic", "kind_of_order_is_decided_in_this_method": false, "net_moment_μB_per_formula_unit": 0.0, "site_moments_μB": {"Gd": [6.88, -6.88], "Cu": [0.5, -0.5]}, "list_of_orders": [{"order": "the ground state's order (spins opposed in all of the Cu–Cu pairs at 3.34 Å, all at 3.84 Å, none at 8.16 Å and all of the Gd–Gd pairs at 3.84 Å)", "energy_meV_per_magnetic_atom": -43}, {"order": "spins opposed in all of the Cu–Cu pairs at 3.34 Å, all at 3.84 Å, none at 8.16 Å and none of the Gd–Gd pairs at 3.84 Å", "energy_meV_per_magnetic_atom": -43}, {"order": "spins opposed in none of the Cu–Cu pairs at 3.34 Å, all at 3.84 Å, all at 8.16 Å and all of the Gd–Gd pairs at 3.84 Å", "energy_meV_per_magnetic_atom": -39}, {"order": "parallel spins (0.1 μB on Cu)", "energy_meV_per_magnetic_atom": 0}]}, "structure": {"cell": {"a": 22.939, "b": 5.489, "c": 5.39}, "sites": [["Sr", "8c", 0.1514, 0.0159, 0], ["Gd", "4a", 0, 0, -0.0029], ["Cu", "8c", 0.0727, 0.5008, -0.0031], ["Ga", "4b", 0.25, 0.57, 0.0386], ["O", "4b", 0.25, 0.6194, 0.3872], ["O", "8c", 0.0635, 0.2477, 0.7489], ["O", "8c", 0.066, 0.7511, 0.2455], ["O", "8c", 0.1764, 0.0432, 0.4747]], "relaxed_in": "r²SCAN", "starting_structure": "a calculated one from the Open Quantum Materials Database"}, "ground_state": {"method": "r²SCAN", "program": "dft", "energy_above_hull_meV_per_atom": 0}, "notes_on_the_results": {"notes": ["By their coarse meshes of k-points, the list's energies can be several meV off.", "The magnetic order is undecided, since the lowest states are too close to rank with confidence. One of them has a net moment of 7.0 μB per formula unit, and the values are for another. Cu spins are opposed in all of the Cu–Cu pairs at 3.33 Å and in all at 3.85 Å. Gd spins are opposed in all of the Gd–Gd pairs at 3.85 Å and in none at 5.39 Å. The pairs of Cu spins that O bridges at over 140° are Cu–O–Cu at 3.85 Å (167 to 171°), all opposed.", "This is the lowest state found from 21 collinear starts. The list's distances and energies, per Gd or Cu atom, are from rougher runs with fewer k-points, on the structure relaxed from parallel spins. With the two compared states relaxed and with the full k-points, this state lies 46 meV per Gd or Cu atom below parallel spins. The list leaves out further states, from −39 up. In the list, the state at 0 is a metal.", "Without a U, the gap in r²SCAN of a compound with moments on an open d shell can be several times too narrow."]}}